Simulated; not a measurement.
{"title": "A matched pair for the selective deposition of Ru: RuO₄, with EtOH as the inhibitor, on Ru(0001) and on SiO₂", "precursor": "RuO₄ [ruthenium tetroxide]", "inhibitor": "EtOH [ethanol]", "co-reactant": "H₂ [hydrogen]", "series": ["Selective deposition: each precursor, after EtOH [ethanol], on two surfaces. The first is bare Ru(0001), and the second is amorphous SiO₂ with 4.1 OH per nm²", "Selective deposition: RuO₄ [ruthenium tetroxide], after each inhibitor, on two surfaces. The first is bare Ru(0001), and the second is amorphous SiO₂ with 4.1 OH per nm²"], "method": "Plane-wave PAW DFT, on periodic slabs. Learned potentials quenched any glass and proposed the poses and paths, and r²SCAN+rVV10 refined the lowest, so it gives the structures, bond lengths and charges. The other functionals' energies are single points on those structures, with hybrids only where the slab has a gap. A lower pose or path may exist, and only a few sorts of first reaction were searched. On a layer those were up to three sorts at what is left of the surface, and one attack on the inhibitor.", "known_errors": "Such calculations failed our test of whether they predict a measured selectivity. A kinetic rule, which we fixed beforehand, turned their energies into a call of growth on one surface, on the other, or with no selectivity. It was right for 22 of 50 published cases (44%), where always saying “no selectivity” is right for 25. Of the 25 selective cases it got 6 and had 3 backwards, and it called 9 of the other 25 selective. Where all the functionals agreed it was right for 19 of 38. On 24 further cases it got 11, as does that same guess. This tests the slabs, the energies and that rule together, and says nothing of any one energy's accuracy. The simpler comparisons of rates that are given here weren't tested themselves, and neither they nor the methods' agreement should be read as a forecast of whether or where a film grows. Each surface is one small, ideal patch, which is taken to stay as it is. A rate is that of the most reactive site that was found, however scarce, so a face with few such sites can seem as reactive as one with many. Steps, grain boundaries, dirt, later reactions, the precursor's decomposition in the gas and the growth of nuclei are left out, so a ratio of first steps' rates isn't a film's selectivity. This method's transition states missed our check against measurements: r²SCAN+rVV10 put 18 of 19, mostly of small molecules on silicon and metals, lower against the gas than experiments do, and was off by 0.38 eV on average (76% of their mean size, or 3.7 decades in a rate at 250 °C), and rev-vdW-DF2 by 0.30 eV (59%). A second check judged r²SCAN+rVV10's mean errors by pass marks that we fixed beforehand. Its measurements are mostly of small molecules, and its desorptions mostly of weakly bound ones, near 200 K. The 55 free-energy barriers to desorption from metals were 22% off, mostly too high, which passes, but is no better than guessing one value for all (rev-vdW-DF2 was 30% off, mostly too low, and misses). Without Au and Ag r²SCAN+rVV10's error is 32%, which would miss. The 31 on bare oxides and graphite were 18% off, which passes (rev-vdW-DF2 was 29% off, and misses). The 20 prefactors of desorption were 1.5 decades off, mostly too high, which only just passes, but is no better than guessing one value for all. The 16 free-energy barriers to a first reaction on metals were 26% off, mostly too low, which misses (rev-vdW-DF2 was 26% off, mostly too low, and misses). The 14 free-energy barriers to a layer's decomposition on metals were 51% off, mostly too high, which misses, and is no better than guessing one value for all (rev-vdW-DF2 was 50% off, and misses). The worst was four times too high, in a perfect layer that left its fragments no free site, and 3 more layers gave no value. The 10 chances that a precursor reacts at a collision were 4.2 decades off, too high in 8, which misses, and is no better than guessing one value for all (rev-vdW-DF2 was 4.0 decades off, too high in 8, and misses). About half of those references are our estimates from the dose that saturates a face, whereas the calculation is for its best site. The 12 chances that H₂ or CH₄ reacts at a collision with a metal were 1.6 decades off, too high in 12, which passes (rev-vdW-DF2 was 1.0 decades off, too high in 10, and passes). The 43 full layers' densities were 27% off, which misses. On metals the outcome was right for 42 of 43 molecules that react on heating, and 18 of 27 that leave whole, which misses. Another 5 of its slowest cases hadn't ended. No rate was checked for a precursor of Mo, Ru or Hf, on a native oxide, or for any precursor on a layer. The SiO₂ slab isn't in its lowest form. The values here count from the slab as it was prepared, unless they say otherwise.", "definitions": "Energies are electronic ones, in eV, with no zero-point term. A binding energy, a top and a reaction energy count from the surface and the molecule apart, and are negative where they lie lower. A reaction's top is its highest saddle, or what stands in for one, and its products may lie higher still. Its barrier is that top above the whole molecule's bound state, as it's given. No barrier was searched between that state and the gas or a path's start, so the desorption barrier is taken as the binding's size. A reaction's values are those of the site where its path was followed, and its product may lie lower at another. A table of the fastest reaction's rates takes each method's own fastest at each temperature. But on a layer each reaction's way in from the gas was followed too, and gives the top where it's the harder step. A layer's loss counts from the intact layer, with any co-reactant apart. It's that of one of the better-held molecules, so a weaker one may go sooner, and the last ones later. A method that has no value for it is given r²SCAN+rVV10's in the fates. Those and the uptakes are a freshly dosed layer's, before any co-reactant. A star marks what is bound to the surface, and ·H a molecule or ligand that has taken up a hydrogen.", "rates": {"about": "Rates are by transition-state theory, from each named method's energies on r²SCAN+rVV10's structures, with a value for each temperature. The spread is the range of the methods' logarithms. rev-vdW-DF2 and optB88-vdW are close kin, so their agreement shows little. Gases are ideal, with their translation, rigid rotation, symmetry number and spin. Calculated vibrations are r²SCAN+rVV10's harmonic ones, of the whole molecule and of the surface's light atoms that it engages. A small imaginary one counts as real, and any under 50 cm⁻¹ is raised to that. Vibrations from the clean face are r²SCAN+rVV10's harmonic ones for the same sort of state without the inhibitor, so they leave out any entropy that crowding takes. Estimated vibrations come from a rule of ours, which turns a gas's rigid motions into soft vibrations and is fitted to calculated ones, so their prefactors are only typical ones. On 919 calculated states, most of them outside that fit, it misses the free energy's thermal part by 12% on average (about 13-fold in a rate at 280 °C), and by far more with bulky ligands, so it's shifted to match a like calculated state where there is one. Every site is taken to cover 0.2 nm², to match the calculated one, to ignore its neighbours and to trap each molecule that strikes it while it's empty. Desorption follows from that by detailed balance. “At once” marks a constant over kT/h, about 10¹³ s⁻¹, where this theory fails and no spread is given. A reaction's rate is how fast an unreacted site is converted for good, if that were its only reaction. A product can fall back until its by-product leaves, or until a further step uses it up, which is assumed to take a second. Only the time that a site spends unreacted is counted, so a rate can exceed that step's. A reaction with no barrier, whose product lies below the bound molecule, is taken straight from the gas, with no wait as that molecule, so its rate is an upper limit. A layer's group that leaves as a molecule counts as lost only once it's in the gas. An H atom that splits off an arriving molecule on a metal is assumed not to return. The rate includes the wait for a molecule, so it can't exceed the collisions, and methods that all reach that limit may still differ on the barrier. Tunnelling, other conformers and a weakly bound molecule's free gliding are left out, so the spread isn't the whole error. These are single steps on an ideal face, and not rates of growth.", "celsius": [150, 250, 350], "pressures_Pa": {"precursor": 10, "inhibitor": 100, "co-reactant": 100}}, "surfaces": {"Ru(0001)": {"is": "bare Ru(0001)", "work_function_eV": {"r²SCAN+rVV10": 5.15}}, "SiO₂": {"is": "amorphous SiO₂ with 4.1 OH per nm²", "note": "This is one patch of 1.5 nm² of one glass, whose sites differ from each other and from other patches'. It has strained small rings, and hollows about 5 Å deep.", "slab's_band_edges_from_the_vacuum_eV": {"r²SCAN+rVV10": {"highest_filled": -8.15, "lowest_empty": -1.93}, "HSE06-D3(BJ)": {"highest_filled": -9.09, "lowest_empty": -1.75}}}}, "precursor_on_the_clean_surfaces": {"Ru(0001)": {"cell": "1.01 nm², 64 atoms before the gas, 3×3 k-points and 540 eV", "doubts": ["Some of these results are doubtful; see the notes after them."], "whole_molecule": {"held_by": "9 bonds between its O and the face's Ru and 1 bond between its Ru and the face's Ru", "shortest_distances_Å": {"its O to the face's Ru": 2.13, "its Ru to the face's Ru": 2.78}, "its_most_stretched_bond": "Ru–O, by 17%", "bader_charge_of_the_bound_molecule_e": -1.9, "binding_energy_eV": {"r²SCAN+rVV10": -4.76, "rev-vdW-DF2": -4.09, "optB88-vdW": -4.15, "spread": "0.67 eV (14%)"}, "vibrations": "calculated", "desorption": {"log10_prefactor_per_second_at_250_C": 16.8, "log10_rate_constant_per_second": {"r²SCAN+rVV10": [-39.2, -28.5, -21.2], "rev-vdW-DF2": [-31.1, -21.9, -15.7], "optB88-vdW": [-31.9, -22.5, -16.2], "spread": [8.1, 6.6, 5.5]}}}, "fastest_reaction_by_r²SCAN+rVV10_at_250_C": {"equation": "RuO₄ → RuO₃* + O*", "doubts": ["Some of these results are doubtful; see the notes after them."], "sort": "scission of its Ru–O bond", "lengths_at_its_top_Å": {"Ru–O, parting": 2.31}, "bader_charge_of_the_gas's_atoms_at_its_end_e": -2.4, "reaction_energy_eV": {"r²SCAN+rVV10": -5.64, "rev-vdW-DF2": -4.83, "optB88-vdW": -4.86, "spread": "0.81 eV (14%)"}, "vibrations": "calculated", "notes_on_the_results": {"doubts": ["One of its bonds parts where no saddle was located, so its saddle is that of another stage.", "Its reaction energy is that of a lower form of the product, to which no way was calculated."]}}, "notes_on_the_results": {"doubts": ["The search for poses also met a reacted state (RuO₄ → RuO₂* + O* + O*) at about -6.7 eV in r²SCAN+rVV10, below the bound molecule and every product on the surface that is given. No path to it is given, so the molecule may be held more firmly than these values and rates suggest.", "One of its paths starts from a minimum at about -5.3 eV in r²SCAN+rVV10, which lies below the bound molecule but wasn't counted as whole. A molecule that settles there is held more firmly, and may face higher barriers, than is given."]}}, "SiO₂": {"cell": "1.45 nm², 101 atoms before the gas, 1×1 k-points and 540 eV", "whole_molecule": {"held_by": "no bond or hydrogen bond, going by distances", "shortest_distances_Å": {"its Ru to the face's O": 3.24}, "bader_charge_of_the_bound_molecule_e": -0.02, "binding_energy_eV": {"r²SCAN+rVV10": -0.64, "rev-vdW-DF2": -0.49, "optB88-vdW": -0.7, "HSE06-D3(BJ)": -0.7, "ωB97M-V": -0.62, "spread": "0.21 eV (33%)"}, "vibrations": "calculated", "desorption": {"log10_prefactor_per_second_at_250_C": 15.2, "log10_rate_constant_per_second": {"r²SCAN+rVV10": [8.9, 10.1, 10.9], "rev-vdW-DF2": [10.6, 11.5, 12.1], "optB88-vdW": [8.2, 9.5, 10.4], "HSE06-D3(BJ)": [8.2, 9.6, 10.5], "ωB97M-V": [9.1, 10.3, 11.1], "spread": [2.4, 2.0, 1.7]}}}, "fastest_reaction_by_r²SCAN+rVV10_at_250_C": {"equation": "O–H* + RuO₄ → O–RuO₃(OH)*", "doubts": ["Some of these results are doubtful; see the notes after them."], "sort": "addition of the face's O–H to its oxo ligand", "lengths_at_its_top_Å": {"O–H, parting": 1.39, "H–O, forming": 1.07, "Ru–O, forming": 2.22}, "bader_charge_of_the_gas's_atoms_at_its_end_e": -0.1, "reaction_energy_eV": {"r²SCAN+rVV10": 0.51, "rev-vdW-DF2": 0.62, "optB88-vdW": 0.41, "HSE06-D3(BJ)": 0.64, "ωB97M-V": 0.67, "spread": "0.26 eV (51%)"}, "vibrations": "calculated", "log10_prefactor_per_second_at_250_C": 11.0, "notes_on_the_results": {"doubts": ["By r²SCAN+rVV10 at 250 °C its product mostly falls back, so its rate rests on the assumed further step, and would be higher if that is quicker."]}}}}, "inhibitor_on_the_clean_surfaces": {"Ru(0001)": {"cell": "1.01 nm², 64 atoms before the gas, 3×3 k-points and 540 eV", "whole_molecule": {"held_by": "1 bond between its O and the face's Ru", "shortest_distances_Å": {"its O to the face's Ru": 2.25}, "bader_charge_of_the_bound_molecule_e": 0.02, "binding_energy_eV": {"r²SCAN+rVV10": -1.01, "rev-vdW-DF2": -0.82, "optB88-vdW": -0.85, "spread": "0.19 eV (19%)"}, "vibrations": "calculated", "desorption": {"log10_prefactor_per_second_at_250_C": 16.4, "log10_rate_constant_per_second": {"r²SCAN+rVV10": [5.4, 7.5, 8.9], "rev-vdW-DF2": [7.6, 9.3, 10.5], "optB88-vdW": [7.2, 9.0, 10.2], "spread": [2.2, 1.8, 1.6]}}}, "fastest_reaction_by_r²SCAN+rVV10_at_250_C": {"equation": "EtOH → C₂H₅O* + H*, by C–H scission", "doubts": ["Some of these results are doubtful; see the notes after them."], "sort": "scission of one of its C–H bonds", "lengths_at_its_top_Å": {"C–H, parting": 1.52}, "bader_charge_of_the_gas's_atoms_at_its_end_e": -0.55, "vibrations": "calculated", "log10_prefactor_per_second_at_250_C": 12.0, "notes_on_the_results": {"doubts": ["By r²SCAN+rVV10 at 250 °C its H could return within a second, so its rate holds only if that H is carried off."]}}, "other_reactions": [{"equation": "EtOH → OEt* + H*, by O–H scission"}]}, "SiO₂": {"cell": "1.45 nm², 101 atoms before the gas, 1×1 k-points and 540 eV", "whole_molecule": {"held_by": "1 hydrogen bond between its O and the face's H and 1 hydrogen bond between its H and the face's O", "shortest_distances_Å": {"its O to the face's H": 1.59, "its H to the face's O": 1.91}, "bader_charge_of_the_bound_molecule_e": 0.04, "binding_energy_eV": {"r²SCAN+rVV10": -1.0, "rev-vdW-DF2": -0.98, "optB88-vdW": -1.11, "HSE06-D3(BJ)": -1.01, "ωB97M-V": -0.96, "spread": "0.15 eV (15%)"}, "vibrations": "calculated", "desorption": {"log10_prefactor_per_second_at_250_C": 17.0, "log10_rate_constant_per_second": {"r²SCAN+rVV10": [6.3, 8.3, 9.7], "rev-vdW-DF2": [6.5, 8.5, 9.9], "optB88-vdW": [5.0, 7.3, 8.8], "HSE06-D3(BJ)": [6.1, 8.2, 9.6], "ωB97M-V": [6.7, 8.7, 10.0], "spread": [1.7, 1.4, 1.2]}}}, "fastest_reaction_by_r²SCAN+rVV10_at_250_C": {"equation": "OH* + EtOH → OEt* + H₂O", "doubts": ["Some of these results are doubtful; see the notes after them."], "sort": "condensation of its O–H with the face's O–H group", "lengths_at_its_top_Å": {"O–H, parting": 1.16, "Si–O, forming": 1.79, "H–O, forming": 1.18}, "reaction_energy_with_the_by_product_in_the_gas_eV": {"r²SCAN+rVV10": -0.16, "rev-vdW-DF2": -0.16, "optB88-vdW": -0.21, "HSE06-D3(BJ)": -0.16, "ωB97M-V": -0.19, "spread": "0.05 eV (31%)"}, "desorption_barrier_of_the_by_product_eV": "The products lie under 0.1 eV higher apart than where the path ended, which may be a strained state.", "vibrations": "calculated", "log10_prefactor_per_second_at_250_C": 11.5, "notes_on_the_results": {"doubts": ["A stretch of its way has no located saddle, and a higher one may lie there.", "One of its bonds parts where no saddle was located, so its saddle is that of another stage."]}}, "other_reactions": [{"equation": "EtOH → OEt* + H*, by O–H scission, opening one of the face's Si–O bonds", "notes_on_the_results": {"doubts": ["At 250 °C its product mostly falls back.", "A path with a saddle 0.37 eV lower was passed over, for its poorer product or its other stages."]}}]}}, "inhibitor_layers": {"Ru(0001)": {"form": "a layer of C₂H₅O from EtOH, held by O–Ru bonds (EtOH → C₂H₅O* + ½ H₂)", "molecules_in_the_cell": 9, "molecules_per_nm2": 5.7, "height_Å": 4.6, "bonds_to_the_face": {"O–Ru": {"for_each_molecule": 2.6, "mean_Å": 2.17}}, "share_of_the_face_hidden_from_above": 0.93, "widest_opening_from_above_Å": 1.1, "widest_opening_with_one_missing_Å": 1.6, "energy_of_adding_the_first_eV": {"r²SCAN+rVV10": -1.15, "rev-vdW-DF2": -1.01, "optB88-vdW": -1.08, "spread": "0.14 eV (12%)"}, "loss_by_heat": {"equation": "C₂H₅O* → C₂H₄O + H*", "doubts": ["Some of these results are doubtful; see the notes after them."], "note": "In r²SCAN+rVV10 its top is crossed far faster than this, and the rate is set by the escape of what leaves.", "reaction_energy_with_the_by_product_adsorbed_eV": {"r²SCAN+rVV10": -0.02, "rev-vdW-DF2": -0.02, "optB88-vdW": 0.07, "spread": "0.09 eV"}, "reaction_energy_with_the_by_product_in_the_gas_eV": {"r²SCAN+rVV10": 1.34, "rev-vdW-DF2": 1.13, "optB88-vdW": 1.29, "spread": "0.21 eV (16%)"}, "vibrations": "calculated", "log10_rate_per_molecule_per_second": {"r²SCAN+rVV10": [3.2, 6.1, 8.0], "rev-vdW-DF2": [5.7, 8.0, 9.2], "optB88-vdW": [4.8, 7.2, 8.6], "spread": [2.5, 1.9, 1.2]}, "notes_on_the_results": {"doubts": ["The layer is crowded, in that its weakest molecule gains 0.6 eV less than a lone one in r²SCAN+rVV10. Any one molecule's loss can relieve that, so a fast loss may only thin the layer."]}}}, "SiO₂": {"form": "a layer of C₂H₅O from EtOH, held by O–Si bonds, in place of some of the face's OH (EtOH + OH* → C₂H₅O* + H₂O)", "molecules_in_the_cell": 5, "molecules_per_nm2": 3.4, "height_Å": 2.1, "bonds_to_the_face": {"O–Si": {"for_each_molecule": 1.0, "mean_Å": 1.61}}, "hydrogen_bonds": {"the face's O–H to its O": {"for_each_molecule": 0.2, "mean_Å": 2.04}}, "share_of_the_face_hidden_from_above": 0.62, "widest_opening_from_above_Å": 4.2, "widest_opening_with_one_missing_Å": 4.8, "face's_protons_left_in_the_cell": {"O–H": 1}, "energy_of_adding_the_first_eV": {"r²SCAN+rVV10": -0.2, "rev-vdW-DF2": -0.21, "optB88-vdW": -0.29, "HSE06-D3(BJ)": -0.23, "ωB97M-V": -0.24, "spread": "0.09 eV (45%)"}, "loss_by_heat": {"equation": "C₂H₅O* + H* → EtOH", "doubts": ["Some of these results are doubtful; see the notes after them."], "reaction_energy_with_the_by_product_in_the_gas_eV": {"r²SCAN+rVV10": 2.22, "rev-vdW-DF2": 2.04, "optB88-vdW": 2.22, "HSE06-D3(BJ)": 2.13, "ωB97M-V": 2.23, "spread": "0.19 eV (9%)"}, "vibrations": "calculated", "log10_rate_per_molecule_per_second": {"r²SCAN+rVV10": [-8.2, -3.4, -0.4], "rev-vdW-DF2": [-6.0, -1.8, 0.8], "optB88-vdW": [-8.2, -3.4, -0.2], "HSE06-D3(BJ)": [-7.1, -2.7, 0.0], "ωB97M-V": [-8.3, -3.6, -0.7], "spread": [2.3, 1.8, 1.5]}, "notes_on_the_results": {"doubts": ["Another proposed path, which might be lower, came to nothing in DFT.", "The step C₂H₅O* + H* → EtOH uses up a cell's 1 remaining acidic H, so by itself it can take at most 1 of its 5 molecules, and only thins the layer."]}}, "loss_by_H₂": {"equation": "C₂H₅O* + H₂ → EtOH + H*", "doubts": ["Some of these results are doubtful; see the notes after them."], "reaction_energy_with_the_by_product_in_the_gas_eV": {"r²SCAN+rVV10": 1.33, "rev-vdW-DF2": 1.22, "optB88-vdW": 1.37, "HSE06-D3(BJ)": 1.21, "ωB97M-V": 1.31, "spread": "0.16 eV (12%)"}, "vibrations": "calculated", "log10_rate_per_molecule_per_second": {"r²SCAN+rVV10": [-22.4, -17.4, -14.0], "rev-vdW-DF2": [-21.8, -16.9, -13.6], "optB88-vdW": [-22.5, -17.4, -14.0], "HSE06-D3(BJ)": [-22.2, -17.2, -13.8], "ωB97M-V": [-23.6, -18.4, -14.8], "spread": [1.8, 1.5, 1.2]}, "notes_on_the_results": {"doubts": ["One of its bonds parts where no saddle was located, so its saddle is that of another stage."]}}, "notes_on_the_results": {"doubts": ["By r²SCAN+rVV10 this form wouldn't be taken up in 100 s at 100 Pa and then stay for a second, between 100 and 300 °C, so the layer may not form."]}}}, "precursor_on_a_full_layer": {"SiO₂": "It wasn't calculated, since this layer isn't shown to stay at any of these temperatures, by any of the methods."}, "precursor_on_a_layer_with_one_molecule_missing": {"Ru(0001)": {"note": "These take the layer as given, though r²SCAN+rVV10 doesn't show it to stay at 150 or 250 or 350 °C.", "cell": "1.57 nm², with 164 atoms in the slab and its layer, 2×2 k-points and a cutoff of 540 eV", "doubts": ["Some of these results are doubtful; see the notes after them."], "not_searched": ["No further reaction was searched, since in the learned potential the precursor reacts freely with the face itself."], "whole_molecule": {"held_by": "bonding of its O to the face's Ru and bonding of its Ru to the face's Ru", "shortest_distances_Å": {"its O to the face's Ru": 2.05}, "height_of_its_Ru_above_the_undisturbed_layer's_highest_heavy_atom_Å": -1.4, "bader_charge_of_the_bound_molecule_e": -2.06, "binding_energy_eV": {"r²SCAN+rVV10": -3.85, "rev-vdW-DF2": -3.05, "optB88-vdW": -3.25, "spread": "0.80 eV (21%)"}, "vibrations": "estimated", "desorption": {"log10_prefactor_per_second_at_250_C": 17.7, "log10_rate_constant_per_second": {"r²SCAN+rVV10": [-27.9, -19.2, -13.3], "rev-vdW-DF2": [-18.5, -11.5, -6.9], "optB88-vdW": [-20.8, -13.4, -8.5], "spread": [9.4, 7.7, 6.4]}}}, "fastest_reaction_by_r²SCAN+rVV10_at_250_C": {"equation": "RuO₄ → its products* (Ru–O parted)", "doubts": ["Some of these results are doubtful; see the notes after them."], "sort": "the reaction of a pose as DFT relaxed it", "reaction_energy_eV": {"r²SCAN+rVV10": -5.23, "rev-vdW-DF2": -4.56, "optB88-vdW": -4.69, "spread": "0.67 eV (13%)"}, "vibrations": "estimated", "notes_on_the_results": {"doubts": ["No barrier was found on the path to its product, so its rate is an upper limit.", "That nothing hinders its way from the gas is the learned potential's finding alone.", "The search moved inhibitors by up to 1.7 Å across the face, and the energies include that. No barrier to those moves was calculated, so the layer may block more than this shows."]}}, "other_reactions": [{"equation": "RuO₄ → RuO₃* + O*, where the product has changes beyond this equation (1 more O parted from the Ru)", "doubts": ["Some of these results are doubtful; see the notes after them."], "r²SCAN+rVV10": {"reaction_energy_eV": -5.47}, "notes_on_the_results": {"doubts": ["Its saddle wasn't followed down to the reactants and the products.", "The search moved inhibitors by up to 1.6 Å across the face, and the energies include that. No barrier to those moves was calculated, so the layer may block more than this shows.", "Other bonds changed too, or an inhibitor was pushed up, and the energies include that."]}}], "notes_on_the_results": {"doubts": ["The search took the layer to a lower form. Relaxed alone in r²SCAN+rVV10, it lies 0.12 eV lower for the bound precursor, and that energy counts from it. No barrier to the layer's change was calculated."]}}, "SiO₂": "It wasn't calculated, since this layer isn't shown to stay at any of these temperatures, by any of the methods."}, "comparison": {"about": "These are calculated steps on ideal slabs, and no forecast of whether or where a film grows, even where the methods agree. A rule that we built on such steps called 22 of 50 published cases of selective deposition rightly (44%), where always saying “no selectivity” gets 25. What follows comes from the same states as the rates above. The precursor's uptake is how often an empty site gains it for at least a second. Where the bound molecule stays that long, every collision is assumed to count, less any that a calculated saddle before that state turns back. Otherwise it's the collisions times the chance of its likeliest reaction that leaves its central atom there. It has a range where a product can fall back or carry that atom off, or where the whole molecule, if it ignored its neighbours, would fill most sites but leaves within a second, as the further step that uses that state up takes a second or no time. Where r²SCAN+rVV10 has a by-product leave within that second, its calculated exit is the further step, and gives no range. By our own criterion the inhibitor stays where a lone molecule takes the layer's form within 100 s at 100 Pa, and then can't return to the gas within a second. A form that loses an H to a metal, or an acidic one to a bare metallic nitride's N or a metal's adsorbed O (whose hop to the metal is assumed), stays instead unless it's over 0.2 eV uphill in free energy, with that H adsorbed or gone as H₂ at 0.1 Pa, and always where we lack the H's energy. The layer is then taken to be complete, unless heat removes one of its molecules, or takes one over the top of a scission on a metal (other than a β hydrogen's), within a second, which may only thin it, and the precursor then has no rate. Nor has it where a form that wouldn't last crosses such a top, or loses one of two fragments other than H, sooner than it returns to the gas. Otherwise, where no form stays the surface is taken to be clean, though a few molecules may still break there, and where only another form does, whose layer wasn't calculated, the precursor has no rate. A layer is full by our own cut-off on what a further molecule gains, and a missing molecule's site is as it was before the inhibitor came. Further bonds, cross-links and reactions of a molecule's leftover ligands are left out, and only a few sorts of loss were searched. A form that has given off a by-product is assumed not to return, though on a hydroxylated oxide it might, by taking a neighbouring OH's proton.", "the_inhibitor's_fate": {"Ru(0001)": {"r²SCAN+rVV10": ["thins or decomposes", "thins or decomposes", "thins or decomposes"], "rev-vdW-DF2": ["thins or decomposes", "thins or decomposes", "thins or decomposes"], "optB88-vdW": ["thins or decomposes", "thins or decomposes", "thins or decomposes"]}, "SiO₂": {"r²SCAN+rVV10": ["reacts too slowly to stay", "reacts too slowly to stay", "reacts too slowly to stay"], "rev-vdW-DF2": ["reacts too slowly to stay", "reacts too slowly to stay", "reacts too slowly to stay"], "optB88-vdW": ["reacts too slowly to stay", "reacts too slowly to stay", "reacts too slowly to stay"], "HSE06-D3(BJ)": ["reacts too slowly to stay", "reacts too slowly to stay", "reacts too slowly to stay"], "ωB97M-V": ["reacts too slowly to stay", "reacts too slowly to stay", "reacts too slowly to stay"]}}, "log10_of_the_precursor's_uptake_on_Ru(0001)_over_that_on_SiO₂": {"without the inhibitor": {"r²SCAN+rVV10": ["11.3 to 23.4", "10.0 to 22.0", "9.1 to 21.1"], "rev-vdW-DF2": ["12.2 to 24.7", "10.7 to 23.1", "9.6 to 21.9"], "optB88-vdW": ["10.1 to 22.2", "9.0 to 21.1", "8.2 to 20.3"], "spread": [2.5, 2.0, 1.6]}}, "at_250_C": {"the inhibitor": "By r²SCAN+rVV10, on Ru(0001) the inhibitor thins or decomposes, and on SiO₂ it reacts too slowly to stay. On Ru(0001) the layer's form lasts only if the H that it loses is carried off. On Ru(0001) heat removes a better-held molecule of the layer in about 10^-6 s (C₂H₅O* → C₂H₄O + H*, +1.3 eV). What that leaves can differ from the calculated gap. On SiO₂ the inhibitor would react in about 10^2.5 s, so a longer dose or a slightly lower barrier would leave some of it.", "without the inhibitor": "By r²SCAN+rVV10, on Ru(0001) the precursor binds by 4.8 eV and stays, and is assumed to be taken up at every collision, which is an upper limit, as any barrier on its way in is left out. On SiO₂ the precursor is taken up by reacting (O–H* + RuO₄ → O–RuO₃(OH)*), at under 10^-10 s⁻¹, or at about 10^-6 s⁻¹ if that product, which can fall back, is used up at once. Its calculated uptake is at least tenfold faster on Ru(0001) by all 3 methods."}}, "run_times": {"about": "Measured hours of all the calculations that this pair draws on, most of which other records share. A card is a GPU.", "programs": ["dft", "dft", "PET-MAD-S 1.6.0", "simple-dftd3 1.7"], "r²SCAN+rVV10": {"core_hours": 1448.33, "card_hours": 0.29}, "rev-vdW-DF2": {"core_hours": 216.43}, "optB88-vdW": {"core_hours": 199.39}, "HSE06-D3(BJ)": {"core_hours": 0.36, "card_hours": 0.14}, "ωB97M-V": {"core_hours": 0.96, "card_hours": 0.25}, "searches, and other runs": {"core_hours": 614.5, "card_hours": 0.2}}}